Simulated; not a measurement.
{"formula": "Nb7B6C3", "space_group": "Cmmm", "property": "Bader charges", "method": {"name": "r²SCAN, with Bader's analysis of the density", "program": "our DFT code", "known_error": "In our tests on over 100 crystals, our DFT code's and VASP's mean charges of an element differed by 0.01 e in the median, and by about 0.3 e at most, in perchlorates, where our DFT code's match a calculation with all the electrons."}, "notes": ["Sites are numbered by element in the order of the structure's list, and are given only where an element's atoms differ by 0.05 e or more.", "A Bader charge is not an oxidation state: in a salt it's usually smaller, and in an alloy it also counts how the atoms share the space.", "Our own script averages the atoms' charges, and gives any maximum of the density on a bond between two like atoms of a non-metal or metalloid to those atoms.", "Electrons between the atoms, as in an electride, count as an atom's unless the density has a maximum there."], "structure": {"cell": {"a": 3.136, "b": 33.154, "c": 3.246}, "sites": [["Nb", "2a", 0, 0, 0], ["Nb", "4i", 0, 0.1306, 0], ["Nb", "4i", 0, 0.2905, 0], ["Nb", "4j", 0, 0.4323, 0.5], ["B", "4j", 0, 0.1817, 0.5], ["B", "4j", 0, 0.2365, 0.5], ["B", "4j", 0, 0.3478, 0.5], ["C", "2c", 0.5, 0, 0.5], ["C", "4i", 0, 0.066, 0]], "relaxed_in": "r²SCAN", "starting_structure": "a measured one from the Crystallography Open Database"}, "values": {"mean_charges_e": {"Nb": 1.52, "B": -0.84, "C": -1.85}, "charges_of_unlike_sites_e": {"Nb1": 1.91, "Nb2": 1.25, "Nb3": 1.44, "Nb4": 1.65, "B1": -0.81, "B2": -0.74, "B3": -0.97, "C1": -1.79, "C2": -1.89}, "mean_basin_volumes_Å3": {"Nb": 11.6, "B": 8.8, "C": 11.6}}, "ground_state": {"method": "r²SCAN", "program": "our DFT code", "energy_above_hull_meV_per_atom": 0, "magnetic_order": "none"}, "run_times": {"this_property": ["Our DFT code, r²SCAN single point with Bader charges (16 atoms, 960 k-points): 13 s on 16 vCPUs (AMD EPYC)."]}}